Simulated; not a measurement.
{"formula": "K3Tb2DyO6", "space_group": "C2/m", "property": "orbital make-up of the electronic states", "method": {"name": "r²SCAN, with Löwdin's projections of the states", "program": "our DFT code", "known_error": "In our tests on 61 crystals, our DFT code and VASP agreed within 0.05 eV on a centre and 1 point on a share nine times in ten, but another choice of orbitals often changes a share by 10 to 60% of itself, and typically moves a centre by 0.1 eV, or by 0.3 for an early metal's d and 0.7 for a metal's p."}, "notes": ["Our DFT code projects the states on free atoms' orbitals, made orthogonal by Löwdin's method, and our own script averages over energy, so counts and shares are approximate.", "A shell's centre is the mean energy of the middle 80% of its filled states, over all its element's atoms, and its marks are the means around their 10% and 90% points. Its count includes its share of the bonds, so a formally empty shell has one too.", "What a shell has below the lowest energy that is counted, as in the 2s bands of N, O and F, is left out, so its count can be short.", "Energies are from the valence-band top, and states are counted down to −12 eV, or −17 for K 3p. A shell may have gaps between its marks, so its centre is a mean and needn't be a level. Weight in a distant band can pull a mark far out, and the centre too.", "The shares of the highest filled and the lowest empty state are means over any states that are degenerate with them. Those within 0.3 eV can differ, since a flatter band nearby can outweigh that state.", "The rest of the states lies in shells that aren't named, such as most elements' outer s, or in no orbital, as between the atoms. Most metals' empty p shells aren't projected on, so their neighbours' counts and shares take in part of that weight.", "The d shells of Tb and Dy are wide enough to take in part of the neighbours' states, so their weight in the filled states can be too high.", "The remaining notes are on the crystal's structure and ground state.", "Tb and Dy are calculated as trivalent, with their 4f electrons held in the core, so those moments and levels are left out. Their PAW files are pslibrary's, regenerated with an added f projector that was set by agreement with VASP.", "Tb's filled 4f level can really lie above the anions' bands, and narrow the gap greatly.", "The gap in r²SCAN is usually too narrow, unless a real 4f level lies inside it."], "structure": {"cell": {"a": 6.009, "b": 10.407, "c": 6.515, "beta": 107.9}, "sites": [["K", "2a", 0, 0, 0], ["K", "4g", 0, 0.3336, 0], ["Tb", "4h", 0, 0.1667, 0.5], ["Dy", "2d", 0, 0.5, 0.5], ["O", "4i", 0.2306, 0, 0.6869], ["O", "8j", 0.2282, 0.3341, 0.6869]], "relaxed_in": "r²SCAN", "starting_structure": "a calculated one from the Alexandria database"}, "values": {"filled_shells": {"K 3p": {"electrons_per_atom": 6.0, "centre_eV": -12.2, "lower_mark_eV": -12.6, "upper_mark_eV": -12.0}, "Tb 5d": {"electrons_per_atom": 1.3, "centre_eV": -1.61, "lower_mark_eV": -2.3, "upper_mark_eV": -0.8}, "Dy 5d": {"electrons_per_atom": 1.3, "centre_eV": -1.6, "lower_mark_eV": -2.3, "upper_mark_eV": -0.8}, "O 2p": {"electrons_per_atom": 5.0, "centre_eV": -1.05, "lower_mark_eV": -2.1, "upper_mark_eV": -0.2}}, "shares_within_0.3_eV_of_the_valence_band_top_percent": {"O 2p": 95, "Tb 5d": 1, "the rest": 4}, "shares_within_0.3_eV_of_the_conduction_band_bottom_percent": {"Tb 5d": 43, "Dy 5d": 19, "O 2p": 7, "the rest": 30}, "shares_of_the_highest_filled_state_percent": {"O 2p": 98, "the rest": 2}, "shares_of_the_lowest_empty_state_percent": {"Tb 5d": 43, "Dy 5d": 20, "O 2p": 6, "the rest": 31}}, "ground_state": {"method": "r²SCAN", "program": "our DFT code", "energy_above_hull_meV_per_atom": 0, "magnetic_order_without_4f_moments": "none"}, "notes_on_the_results": {"notes": ["The highest energy at which K 3p holds most of the states is −11.94 eV, and the next band begins 9.20 eV above that."]}, "run_times": {"this_property": ["Our DFT code, r²SCAN single point with density of states (12 atoms, 100 k-points, 1,089-point k-mesh for the density of states): 44 s on 16 vCPUs (Intel Xeon)."]}}